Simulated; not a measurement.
{"formula": "ScHf3", "space_group": "P6_3/mmc", "property": "plasma frequency and Fermi velocity", "method": {"name": "r²SCAN", "program": "The DFT code and BoltzTraP2 26.3.1", "known_error": "In our tests on 28 metals, its plasma frequencies missed the measured ones by 13% in the median and were mostly too high, most of all in the magnets Fe and FeSn, at 1.7 and 2.6 times the measured."}, "notes": ["BoltzTraP2 interpolated the bands from 11100 irreducible k-points. The sums over the Fermi surface are at 300 K, without spin–orbit coupling. The plasma frequency is Drude's, unscreened. All electrons are taken to have one mean free path λ, which isn't calculated. Correlations that make electrons heavier are left out."], "structure": {"cell": {"a": 6.435, "c": 5.048}, "sites": [["Sc", "2c", "1/3", "2/3", 0.25], ["Hf", "6h", 0.8334, 0.6668, 0.25]], "relaxed_in": "r²SCAN", "starting_structure": "a calculated one from the Materials Project"}, "values": {"plasma_frequency_eV": 3.16, "rms_fermi_velocity_1e5_m_per_s": 3.69, "resistivity_times_mean_free_path_1e-16_ohm_m2": 19.3, "lowest_plasma_frequency_eV": 3.08, "highest_plasma_frequency_eV": 3.31, "resistivity_times_mean_free_path_along_best_axis_1e-16_ohm_m2": 16.5, "resistivity_times_mean_free_path_along_worst_axis_1e-16_ohm_m2": 21.1}, "ground_state": {"method": "r²SCAN", "program": "dft", "energy_above_hull_meV_per_atom": 11, "magnetic_order": "none"}, "notes_on_the_results": {"notes": ["The plasma frequency is 3.08 eV in the ab plane and 3.31 along c, with a root mean square of 3.16. On their own k-mesh, these sums have 0.64 states per eV and atom at the Fermi level.", "The resistivity times λ is 21.1 × 10⁻¹⁶ Ω m² in the ab plane and 16.5 along c, with a harmonic mean of 19.3."]}, "run_times": {"this_property": ["r²SCAN single point with band energies, 12 runs (8 atoms, 288 k-points): from 12 s (bands at 40 k-points) to 2.6 min (bands at 1,334 k-points) on 4 vCPUs, summing to 15 min.", "r²SCAN single point with band energies, 5 runs (8 atoms, 288 k-points): from 3 s (bands at 616 k-points) to 4 s (bands at 1,850 k-points) on one H100 GPU, summing to 18 s.", "r²SCAN single point with band energies, 3 runs (8 atoms, 288 k-points, bands at 1,850 k-points): 25 to 44 s each on 16 vCPUs (AMD EPYC), summing to 1.8 min.", "BoltzTraP2, band interpolation and Boltzmann transport, 5 runs (8 atoms): from 4 s (10 bands, 40 irreducible k-points) to 21 s (11 bands, 1,520 irreducible k-points) on 4 vCPUs (Intel Xeon), summing to 43 s.", "BoltzTraP2, band interpolation and Boltzmann transport, 2 runs (8 atoms, 11 bands): 2.4 min (4,004 irreducible k-points) and 19 min (11,100 irreducible k-points) on 32 vCPUs (AMD EPYC).", "Together these used 13 vCPU-hours and 18 s of an H100."]}}